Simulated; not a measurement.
{"formula": "La2MgPt3Sn4", "space_group": "P-4m2", "property": "electric field gradients and quadrupole couplings", "method": {"name": "r²SCAN", "program": "dft", "known_error": "These runs use's own PAW data, which differ from the ground state's."}, "notes": ["The gradients are for atoms at rest. Vzz is the tensor's principal value of largest size. A coupling is the size of eQVzz/h, for the isotope's tabulated quadrupole moment Q (Stone, IAEA, INDC(NDS)-0833, 2021). A site's number counts its element's sites in the structure's order.", "Spin–orbit coupling is left out, which can move the gradients at and beside Pt and Sn. In our tests it moved some heavy elements' by next to nothing, and Bi's in Bi₂Se₃ by over half."], "caution": "Some of these results are doubtful; see the notes after them.", "structure": {"cell": {"a": 4.52, "c": 11.371}, "sites": [["La", "2g", 0, 0.5, 0.2542], ["Mg", "1a", 0, 0, 0], ["Pt", "1b", 0.5, 0.5, 0], ["Pt", "2g", 0, 0.5, 0.627], ["Sn", "1c", 0.5, 0.5, 0.5], ["Sn", "1d", 0, 0, 0.5], ["Sn", "2g", 0, 0.5, 0.8584]], "relaxed_in": "r²SCAN", "starting_structure": "a calculated one from the Alexandria database"}, "values": {"sites": {"La": {"Vzz_1e21_V_per_m2": 7.01, "asymmetry": 0.05, "isotope": "139La", "quadrupole_coupling_size_MHz": 34.9, "highest_NQR_line_MHz": 7.48}, "Mg": {"Vzz_1e21_V_per_m2": -0.8, "asymmetry": 0.0, "isotope": "25Mg", "quadrupole_coupling_size_MHz": 3.87, "highest_NQR_line_MHz": 1.16}, "Pt1": {"Vzz_1e21_V_per_m2": -6.12, "asymmetry": 0.0, "Vzz_axis": "along c"}, "Pt2": {"Vzz_1e21_V_per_m2": -4.62, "asymmetry": 0.09, "Vzz_axis": "along c (towards a neighbouring Sn)"}, "Sn1": {"Vzz_1e21_V_per_m2": -10.2, "asymmetry": 0.0}, "Sn2": {"Vzz_1e21_V_per_m2": -11.2, "asymmetry": 0.0}, "Sn3": {"Vzz_1e21_V_per_m2": -4.59, "asymmetry": 0.44}}}, "ground_state": {"method": "r²SCAN", "program": "dft", "energy_above_hull_meV_per_atom": 34, "magnetic_order": "none"}, "notes_on_the_results": {"notes": ["At Pt2, a coarser mesh of k-points changes the gradient by 8%.", "By Löwdin's projections in the DFT code, Pt1's d orbitals hold 9.16 electrons, and dxy + dx²−y² − (dxz + dyz)/2 − dz² is +0.07, with z along the axis of Vzz; Pt2's d orbitals hold 9.06 electrons, and dxy + dx²−y² − (dxz + dyz)/2 − dz² is −0.04, with z along the axis of Vzz. These counts move charge from anions to cations, so they compare only between sites with like neighbours, and to about 0.03 electron. A positive imbalance makes Vzz more positive, but uneven p orbitals, which aren't counted, often outweigh it.", "The gradient at Pt1 and Pt2 is what is left of large parts that cancel.", "At La, Mg, Sn1, Sn2 and Sn3, a coarser mesh of k-points may change the gradient by up to a quarter, or by 0.04 × 10²¹ V/m² where it is small.", "We haven't compared a gradient at Pt1 and Pt2 with measurement, so the known error doesn't cover it."]}, "run_times": {"this_property": ["r²SCAN single point with electric field gradients (10 atoms, 1,620 k-points): 5.2 min on 4 vCPUs (Intel Xeon).", "r²SCAN single point with electric field gradients on a coarser k-mesh as a check (10 atoms, 784 k-points): 74 s on 4 vCPUs (Intel Xeon).", "r²SCAN single point (10 atoms, 384 k-points): 37 s on 4 vCPUs (AMD EPYC).", "Together these used 28 vCPU-minutes."]}}